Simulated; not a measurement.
{"formula": "C5H4Br13Cu5N", "space_group": "P-1", "property": "refractive index and optical absorption", "method": {"name": "r²SCAN+rVV10 by independent particles, moved to HSE06's gap, without excitons, local fields, phonons or spin–orbit coupling", "program": "dft", "known_error": "We have no test on magnets, and in our tests on 54 other crystals with direct gaps over 1.2 eV, it missed the refractive index measured below the gap by 3% on average."}, "notes": ["The onsets share the error of HSE06's gap. In our tests on 44 magnetic insulators of 3d metals, HSE06 missed the measured gap, mostly an edge of absorption, by 0.7 eV on average, and was usually too wide.", "Coordinates of k are in the reciprocal axes of the conventional cell.", "The remaining notes are on the crystal's structure and ground state.", "r²SCAN binds monovalent Cu in halides too weakly against divalent Cu and the metal, by 0.3 to 0.5 eV for each Cu atom in our tests against measurement. So it makes the real CuCl, CuBr and CuI unstable, and halides with less Cu too stable.", "Without a U, the gap in r²SCAN+rVV10 of a compound with moments on an open d shell can be several times too narrow.", "r²SCAN+rVV10 can choose the wrong magnetic order, or give one to a crystal that really has none."], "caution": "Some of these results are doubtful; see the notes after them.", "values": {"refractive_index_at_long_wavelengths": 2.18, "electronic_permittivity": 4.86, "refractive_index_at_589_nm": 2.7, "refractive_index_at_589_nm_by_polarisation": {"at 17° from a": 1.95, "at 23° from b": 2.45, "nearly perpendicular to the ab plane": 3.7}, "birefringence_at_long_wavelengths": 0.715, "birefringence_at_589_nm": 1.748, "abbe_number": null, "onset_of_direct_absorption_at_1_per_μm_eV": 1.9, "onset_above_band_gap_eV": 0.16, "onset_of_direct_absorption_at_10_per_μm_eV": 2.06, "direct_absorption_at_589_nm_per_μm": 12, "efficiency_of_an_ideal_solar_cell_0.5_μm_thick_by_direct_absorption_percent": 22.2}, "structure": {"cell": {"a": 9.689, "b": 9.861, "c": 12.816, "alpha": 102.86, "beta": 96.84, "gamma": 98.96}, "sites": [["N", "2i", 0.1992, 0.4, 0.1398], ["H", "2i", 0.0604, 0.3603, 0.2455], ["H", "2i", 0.1187, 0.3708, 0.0742], ["H", "2i", 0.3389, 0.4409, 0.0361], ["H", "2i", 0.5037, 0.5108, 0.376], ["Cu", "2i", 0.0375, 0.8382, 0.2555], ["Cu", "2i", 0.1404, 0.88, 0.536], ["Cu", "2i", 0.2278, 0.9252, 0.8164], ["Cu", "2i", 0.3106, 0.9597, 0.0905], ["Cu", "2i", 0.4498, 0.9833, 0.3626], ["C", "2i", 0.1695, 0.396, 0.2386], ["C", "2i", 0.2797, 0.4362, 0.325], ["C", "2i", 0.3294, 0.4416, 0.1194], ["C", "2i", 0.4169, 0.4801, 0.3088], ["C", "2i", 0.441, 0.4826, 0.2045], ["Br", "2i", 0.025, 0.6904, 0.3846], ["Br", "2i", 0.046, 0.0049, 0.1448], ["Br", "2i", 0.0595, 0.3686, 0.8872], ["Br", "2i", 0.1473, 0.0341, 0.4141], ["Br", "2i", 0.1496, 0.7278, 0.659], ["Br", "2i", 0.2125, 0.7671, 0.9351], ["Br", "2i", 0.2421, 0.4277, 0.4634], ["Br", "2i", 0.256, 0.0751, 0.689], ["Br", "2i", 0.3303, 0.7962, 0.2084], ["Br", "2i", 0.3526, 0.1123, 0.9687], ["Br", "2i", 0.3754, 0.4594, 0.8214], ["Br", "2i", 0.443, 0.8246, 0.4821], ["Br", "2i", 0.4546, 0.1387, 0.2416]], "relaxed_in": "r²SCAN+rVV10", "starting_structure": "a measured one from the Crystallography Open Database"}, "ground_state": {"method": "r²SCAN+rVV10", "program": "dft", "energy_above_hull_meV_per_atom": 113, "magnetic_order": "ferrimagnetic", "kind_of_order_is_decided_in_this_method": false}, "notes_on_the_results": {"notes": ["Every transition is moved up by 1.25 eV, which makes the least direct gap 1.90 eV, as in HSE06. The band gap in HSE06 is 1.74 eV, and without a phonon or the flip of a spin nothing is absorbed between the two.", "The transition across r²SCAN+rVV10's least direct gap, at the zone-boundary point k = (0.5, 0, 0), is weak: its Kane energy 2|p|²/m is 0.03 eV, as a mean over polarisations. That is summed over the 2 transitions within about 0.03 eV of the lowest. No transition at that point up to 3.0 eV higher has a mean Kane energy of 1 eV.", "Some polarisation reaches 1 per μm at 1.90 eV, and at 2.25 eV all of them do, a spread of 0.35 eV. The first polarisation lies nearly perpendicular to the ab plane and the last at 11° from a, 89° apart.", "Up to 9 eV, the mean ε₂, smoothed by 0.1 eV, has peaks of 4.6 at 2.2 eV, 3.1 at 3.8 eV, 1.5 at 4.9 eV and 2.0 at 5.8 eV.", "Light of 589 nm lies above the direct gap, so the index there is the real part of a complex one, which we haven't tested and which can change fast with the wavelength. The mean index doesn't rise from 656 nm to 486, where it is 2.72 and 2.01, so it has no Abbe number.", "The mean indices, the absorption, its onsets and the efficiency are from n and k averaged over the three principal polarisations, whose permittivities are the eigenvalues of the complex tensor. The electronic permittivity is the mean of those eigenvalues in the static limit, and so needn't be the mean index squared. At 589 nm the three polarisations have indices of 1.95, 2.47 and 3.69, and coefficients 4πk/λ of 0.55, 4.9 and 32 per μm. The principal polarisations aren't all linear here, so their indices differ from those of linear ones, which give the birefringence. The onsets that are given for single polarisations are for linear ones, which needn't be these. Where the polarisations differ much, a real film or powder can be far from their mean, depending on its grains' size and orientation.", "Sunlight (AM1.5G) offers 21.4 mA/cm² above the band gap of 1.74 eV, of which a film 500 nm thick on a mirror, with no reflection at its front, absorbs 16.8 by direct transitions. With only the radiative loss of a perfect absorber with that gap, a film's efficiency would be 22.2%. That is as uncertain as the absorption near the edge.", "The shift exceeds the gap that it corrects, so the strength of the absorption near the edge is uncertain. Where that absorption is strong, the index is uncertain too, even at long wavelengths. In a magnet one shift for all transitions is crude, and those within an ion's own shell, which colour many such crystals, are missing. Local fields would lower the index and the absorption most for light polarised perpendicular to its layers. In our tests on four layered semiconductors, that index less the one within the layers was 0.2 to 0.6 too high, so a large birefringence may be half the real one, and a small one many times too small or of the wrong sign.", "The remaining notes are on the crystal's structure and ground state.", "The magnetic order is undecided, since the lowest states are too close to rank with confidence.", "The gap depends on the order: in r²SCAN+rVV10 and on the same k-points, another state, with opposed spins and no net moment, has a gap that is 0.10 eV wider."]}, "run_times": {"this_property": ["HSE06 single point with band energies (56 atoms, 6 k-points, bands at 7 k-points, spin-polarised): 3.5 min on 32 vCPUs (Intel Xeon).", "r²SCAN+rVV10 single point with independent-particle optics (56 atoms, 40 k-points, 436 bands, k·p interpolation between the k-points, spin-polarised): 5.1 min on 16 vCPUs (AMD EPYC).", "r²SCAN+rVV10 single point with independent-particle optics (56 atoms, 40 k-points, 1 k-point for the optics, 78 empty bands, spin-polarised): 11 min on 16 vCPUs (Intel Xeon).", "Together these used 6.2 vCPU-hours."]}}